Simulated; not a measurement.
{"formula": "Li2CaRuCl8", "space_group": "P-1", "property": "band gap", "method": {"name": "HSE06, without phonons or spin–orbit coupling", "program": "dft", "known_error": "In our one test on a magnet of a 4d or 5d metal HSE06's gap was about 2 eV wider than the measured one, and in 44 magnetic insulators of 3d metals it missed by 0.7 eV on average."}, "notes": ["Whether the gap is direct is judged in the zone of the magnetic cell, which is twice as large as the crystal's primitive cell and folds its bands.", "The remaining notes are on the crystal's structure and ground state.", "r²SCAN+rVV10 can choose the wrong magnetic order, or give one to a crystal that really has none."], "caution": "The crystal's structure or ground state is in some doubt; see the notes after the results.", "structure": {"cell": {"a": 6.22, "b": 6.309, "c": 7.736, "alpha": 69.71, "beta": 87.72, "gamma": 77.86}, "sites": [["Li", "2i", 0.456, 0.3318, 0.191], ["Ca", "1a", 0, 0, 0], ["Ru", "1b", 0, 0, 0.5], ["Cl", "2i", 0.0852, 0.2582, 0.2114], ["Cl", "2i", 0.1323, 0.2157, 0.6506], ["Cl", "2i", 0.3429, 0.7696, 0.5228], ["Cl", "2i", 0.4043, 0.7336, 0.0727]], "relaxed_in": "r²SCAN+rVV10", "starting_structure": "a calculated one from the Alexandria database"}, "values": {"band_gap_eV": 1.97, "gap_type": "direct", "least_direct_gap_eV": 1.97}, "ground_state": {"method": "r²SCAN+rVV10", "program": "dft", "energy_above_hull_meV_per_atom": 49, "band_gap_eV": 0.6, "magnetic_order": "antiferromagnetic"}, "notes_on_the_results": {"notes": ["The remaining notes are on the crystal's structure and ground state.", "The ground state leaves out spin–orbit coupling, which is strong on Ru, and can change or remove the moments, and with them the order and any gap."]}, "run_times": {"this_property": ["HSE06 single point with band energies (24 atoms, 18 k-points, bands at 7 k-points, spin-polarised): 55 s on 32 vCPUs (Intel Xeon)."]}}